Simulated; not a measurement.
{"formula": "Cs3K2UO6", "space_group": "C2/m", "property": "band gap", "method": {"name": "HSE06, without phonons or spin–orbit coupling", "program": "dft", "known_error": "We have no test on such magnets, and in our tests on 44 magnetic insulators of 3d metals HSE06 missed the measured gap by 0.7 eV on average."}, "notes": ["The least direct gap is taken within one spin.", "Spin–orbit coupling, which is left out, may narrow this gap, as it does those of UO₃'s forms by 0.4 to 1.0 eV (Wei et al., 2025).", "Without it, HSE06's gaps for four of those are 0.3 to 1.3 eV wider than the measured ones.", "HSE06's band edges were sought on its k-mesh, at points where the ground state's bands lie at or near their edges, and where its own levels pointed to a narrower gap. So a place that symmetry doesn't fix is usually taken from those bands, and is only rough.", "HSE06 with spin–orbit coupling isn't set up here for magnets.", "Coordinates of k are in the reciprocal axes of the conventional cell.", "The remaining notes are on the crystal's structure and ground state.", "Without a U, r²SCAN can turn an insulating oxide or halide with moments into a metal.", "r²SCAN can give a metal moments that are too large, or that the real one lacks, and can choose the wrong order."], "caution": "The crystal's structure or ground state is in some doubt; see the notes after the results.", "values": {"band_gap_eV": 0.62, "gap_type": "indirect", "valence_top_at": "near k = (0.5, 0, −0.63)", "conduction_bottom_at": "zone-boundary point k = (0, 1, 0.5)", "least_direct_gap_eV": 0.88, "least_direct_gap_at": "zone-boundary point k = (0, 1, 0.5)", "band_gap_with_spin_orbit_eV": null, "sizes_of_the_largest_moments_within_atomic_spheres_μB": {"O": 0.16}}, "structure": {"cell": {"a": 6.739, "b": 11.518, "c": 6.876, "beta": 107.43}, "sites": [["Cs", "2a", 0, 0, 0], ["Cs", "4g", 0, 0.326, 0], ["K", "4h", 0, 0.1655, 0.5], ["U", "2d", 0, 0.5, 0.5], ["O", "4i", 0.3051, 0, 0.6847], ["O", "8j", 0.1899, 0.375, 0.6779]], "relaxed_in": "r²SCAN", "starting_structure": "a calculated one from the Alexandria database"}, "ground_state": {"method": "r²SCAN", "program": "dft", "energy_above_hull_meV_per_atom": 59, "band_gap_eV": 0.0, "band_gap_with_spin_orbit_eV": 0.0, "magnetic_order": "ferromagnetic", "kind_of_order_is_decided_in_this_method": false}, "notes_on_the_results": {"notes": ["Both edges belong to the minority spin.", "The structure was relaxed as a metal's, since r²SCAN leaves it no gap.", "The remaining notes are on the crystal's structure and ground state.", "The magnetic order is undecided, since a rougher run with opposed spins, which are slight within the atomic spheres, ended near or below parallel spins and wasn't followed up.", "The ground state's Fermi level lies about 0.3 eV below a gap of about 2.2 eV, with 1 hole between them for every 12 atoms.", "Spin–orbit coupling takes the ground state's density of states at the Fermi level from 0.30 to 0.47 per eV per atom."]}, "run_times": {"this_property": ["HSE06 single point with band energies, 3 runs (12 atoms, 63 k-points, spin-polarised): from 4.9 min (bands at 5 k-points) to 9.1 min (bands at 10 k-points) on 16 vCPUs (Intel Xeon), summing to 22 min.", "PBEsol+U single point (12 atoms, 12 k-points, spin-polarised): 17 s on 4 vCPUs (Intel Xeon).", "HSE06 single point (12 atoms, 63 k-points, spin-polarised): 2.6 min on 16 vCPUs (Intel Xeon).", "Together these used 6.5 vCPU-hours."]}}